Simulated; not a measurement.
{"formula": "V3TeI4Cl3", "space_group": "Cm", "property": "refractive index and optical absorption", "method": {"name": "r²SCAN+U+rVV10 by independent particles, moved to HSE06's gap, without excitons, local fields, phonons or spin–orbit coupling", "program": "dft", "known_error": "In our test on PbTe, whose gap spin–orbit coupling nearly closes, this method falsely made it a solar cell of 28% efficiency."}, "notes": ["Spin–orbit coupling, which is left out, may change the gap and this spectrum.", "HSE06 can hold up moments and open a false gap in a compound that is really a metal, as many with one d electron or a mixed valence are.", "The onsets share the error of HSE06's gap. In our tests on 44 magnetic insulators of 3d metals, HSE06 missed the measured gap, mostly an edge of absorption, by 0.7 eV on average, and was usually too wide.", "The remaining notes are on the crystal's structure and ground state.", "The ground state's two gaps alone don't show whether spin–orbit coupling has inverted the bands.", "In our tests on five chlorides and bromides, the gap in r²SCAN with a U was up to 1.5 eV too narrow.", "With spin–orbit coupling a gap in r²SCAN+U+rVV10 is usually too narrow, unless the bands are inverted, so it needn't be nearer the real one than the gap without.", "r²SCAN+U+rVV10 can choose the wrong magnetic order, or give one to a crystal that really has none.", "With a U, an order of the d orbitals can distort a crystal far more than it really does."], "caution": "Some of these results are doubtful; see the notes after them.", "structure": {"cell": {"a": 13.239, "b": 7.594, "c": 6.43, "beta": 91.08}, "sites": [["V", "2a", 0, 0, 0], ["V", "4b", 0.2272, 0.2217, 0.9991], ["Te", "2a", 0.1557, 0, 0.708], ["I", "2a", 0.6515, 0, 0.7543], ["I", "2a", 0.8218, 0, 0.24], ["I", "4b", 0.4053, 0.2478, 0.7646], ["Cl", "2a", 0.3059, 0, 0.2166], ["Cl", "4b", 0.0782, 0.2244, 0.2079]], "relaxed_in": "r²SCAN+U+rVV10 (U = 1 eV on V)", "starting_structure": "a calculated one, made by putting other elements into a structure from the Materials Project or the Crystallography Open Database and relaxing it with the learned potential PET-OMat"}, "values": {"refractive_index_at_long_wavelengths": 2.65, "electronic_permittivity": 7.02, "refractive_index_at_589_nm": 2.21, "refractive_index_at_589_nm_by_polarisation": {"along b": 2.25, "nearly perpendicular to the bc plane": 2.16, "at 10° from c": 2.35}, "birefringence_at_long_wavelengths": 0.419, "birefringence_at_589_nm": 0.185, "abbe_number": null, "onset_of_direct_absorption_at_1_per_μm_eV": 1.27, "onset_above_band_gap_eV": 0.02, "onset_of_direct_absorption_at_10_per_μm_eV": 1.34, "direct_absorption_at_589_nm_per_μm": 19, "efficiency_of_an_ideal_solar_cell_0.5_μm_thick_by_direct_absorption_percent": 32.4}, "ground_state": {"method": "r²SCAN+U+rVV10", "program": "dft", "energy_above_hull_meV_per_atom": 160, "magnetic_order": "ferromagnetic"}, "notes_on_the_results": {"notes": ["Spin–orbit coupling takes much of r²SCAN+U+rVV10's gap, so this spectrum, which lacks it, may be far from the real one.", "Every transition is moved up by 0.80 eV, which makes the least direct gap 1.25 eV, as in HSE06. That is also its band gap.", "The transition across r²SCAN+U+rVV10's least direct gap, at Γ, is weak: its Kane energy 2|p|²/m is 0.04 eV, as a mean over polarisations. The first transition at that point whose mean Kane energy is 1 eV or more lies 2.50 eV higher. But absorption is strong just above that gap, so the transition across the least direct gap doesn't describe the edge.", "The polarisations' onsets lie close together: their spread, from where one reaches 1 per μm to where all do, is 0.07 eV.", "Up to 8 eV, the mean ε₂, smoothed by 0.1 eV, has peaks of 6.1 at 1.4 eV, 3.9 at 2.0 eV, 2.9 at 2.6 eV and 5.8 at 4.7 eV.", "Light of 589 nm lies above the direct gap, so the index there is the real part of a complex one, which we haven't tested and which can change fast with the wavelength. The mean index doesn't rise from 656 nm to 486, where it is 2.73 and 2.63, so it has no Abbe number.", "Sunlight (AM1.5G) offers 37.7 mA/cm² above the band gap of 1.25 eV, of which a film 500 nm thick on a mirror, with no reflection at its front, absorbs 37.0. With only the radiative loss of a perfect absorber with that gap, a film's efficiency would be 32.4%. That is as uncertain as the absorption near the edge.", "The shift exceeds the gap that it corrects, so the strength of the absorption near the edge is uncertain. Where that absorption is strong, the index is uncertain too, even at long wavelengths. In a magnet one shift for all transitions is crude, and those within an ion's own shell, which colour many such crystals, are missing. Local fields would lower the index and the absorption most for light polarised perpendicular to its layers. In our tests on four layered semiconductors, that index less the one within the layers was 0.2 to 0.6 too high, so a large birefringence may be half the real one, and a small one many times too small or of the wrong sign. If p, d or f levels of Te and I form a band edge, spin–orbit coupling mixes them, which can brighten a weak or forbidden transition, though not one that parity forbids.", "The remaining notes are on the crystal's structure and ground state.", "The crystal's relaxation began in space group P3m1 with 11 atoms in the primitive cell, and didn't keep that symmetry."]}, "run_times": {"this_property": ["HSE06 single point with band energies (11 atoms, 30 k-points, bands at 5 k-points, spin-polarised): 1.8 min on 16 vCPUs (Intel Xeon).", "r²SCAN+U+rVV10 single point with independent-particle optics (11 atoms, 144 k-points, 148 bands, k·p interpolation between the k-points, spin-polarised): 1.7 min on 16 vCPUs (Intel Xeon).", "r²SCAN+U+rVV10 single point with independent-particle optics (11 atoms, 144 k-points, 1 k-point for the optics, 30 empty bands, spin-polarised): 2.6 min on 16 vCPUs (Intel Xeon).", "Together these used 97 vCPU-minutes."]}}